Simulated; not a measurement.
{"formula": "C18H16N2O2", "space_group": "Pnc2", "property": "relaxed structure and formation energy", "method": {"name": "r²SCAN+rVV10", "program": "dft", "known_error": "On molecular and organic crystals with hydrogen in our tests, none with a Hubbard U, it put 14 formation energies 0.1 eV per atom below their measured enthalpies, and made volumes 5% too small, on average. Its competing phases and elements may have used any of our builds. Put on one zero, their energies agreed within 0.13 meV per atom in nine of ten, but about one magnetic run in fifty ended in another state."}, "notes": ["The hull is built from a list of measured and predicted phases of these elements, in the same method. Most of those were relaxed by a learned potential and then loosely by DFT, which in a few left the potential's cell as it was.", "The formation energy leaves out zero-point energy, which matters with so much hydrogen.", "The cohesive energy is relative to free atoms, and not to free molecules.", "An organic compound can lie far above the hull and still keep, since its bonds change only over high barriers.", "The groups are judged by their atoms' distances, and leave out bonds to metals.", "A label such as C1 counts that element's sites, in the structure's order.", "The formation energy is relative to graphite, H₂ molecules, O₂ molecules and N₂ molecules.", "Our list of phases has no other structure of this formula, so none was compared.", "In a crystal of molecules, the gap in r²SCAN+rVV10 was typically 35 to 45% narrower than by G₀W₀ in our tests."], "structure": {"cell": {"a": 7.234, "b": 12.64, "c": 7.264}, "sites": [["C", "4c", 0.0459, 0.1814, 0.0117], ["C", "4c", 0.127, 0.7418, 0.4686], ["C", "4c", 0.1364, 0.6494, 1], ["C", "4c", 0.2826, 0.6906, 0.3973], ["C", "4c", 0.2964, 0.5935, 0.9589], ["C", "4c", 0.3178, 0.0224, 0.4943], ["C", "4c", 0.4107, 0.0328, 0.1698], ["C", "4c", 0.4461, 0.745, 0.3615], ["C", "4c", 0.453, 0.6473, 0.8943], ["H", "4c", 0.0245, 0.1301, 0.1313], ["H", "4c", 0.0178, 0.6082, 0.0566], ["H", "4c", 0.0876, 0.1312, 0.8964], ["H", "4c", 0.1595, 0.235, 0.0449], ["H", "4c", 0.2757, 0.6066, 0.3666], ["H", "4c", 0.2898, 0.5161, 0.643], ["H", "4c", 0.4162, 0.0942, 0.0648], ["H", "4c", 0.4346, 0.2042, 0.805], ["O", "4c", 0.2858, 0.061, 0.6457], ["N", "4c", 0.3885, 0.083, 0.3503]], "relaxed_in": "r²SCAN+rVV10", "before_relaxation": {"source": "a measured one from the Crystallography Open Database", "space_group": "Pnc2", "cell": {"a": 7.379, "b": 12.55, "c": 7.498}, "sites": [["C", "4c", 0.0401, 0.1798, 0], ["C", "4c", 0.1321, 0.7403, 0.461], ["C", "4c", 0.1412, 0.6503, 0.9928], ["C", "4c", 0.2841, 0.6888, 0.3921], ["C", "4c", 0.2994, 0.5942, 0.9548], ["C", "4c", 0.3196, 0.0235, 0.4894], ["C", "4c", 0.4124, 0.0333, 0.1739], ["C", "4c", 0.4455, 0.7431, 0.3585], ["C", "4c", 0.4524, 0.6484, 0.8921], ["H", "4c", 0.0223, 0.131, 0.0966], ["H", "4c", 0.0382, 0.6144, 0.0437], ["H", "4c", 0.0789, 0.1366, 0.9014], ["H", "4c", 0.1383, 0.2276, 0.0319], ["H", "4c", 0.2774, 0.6135, 0.3652], ["H", "4c", 0.3066, 0.5111, 0.6525], ["H", "4c", 0.4192, 0.0876, 0.0841], ["H", "4c", 0.4526, 0.2081, 0.8079], ["O", "4c", 0.2859, 0.0627, 0.6338], ["N", "4c", 0.39, 0.0844, 0.349]]}}, "values": {"formation_energy_eV_per_atom": -0.108, "energy_above_hull_meV_per_atom": 192, "cohesive_energy_eV_per_atom": 5.15, "band_gap_eV": 3.68, "gap_is_direct": false, "least_direct_gap_eV": 3.7, "density_g_per_cm3": 1.46, "volume_Å3_per_atom": 8.74, "magnetic_order": "none", "covalent_groups_of_non_metals_per_formula_unit": {"C18H16N2O2": 1}, "dimensions_of_bonding": 0, "is_polar": true, "nearest_neighbours_Å": {"C–H": 1.09, "C–O": 1.23, "C–C": 1.38, "C–N": 1.39}, "neighbours": {"C1": "3 H (2 at 1.09 and 1 at 1.10 Å) and 1 C at 1.50 Å", "C2 and C5": "3 C at 1.39 to 1.50 Å", "C3, C4 and C8": "1 H at 1.09 Å and 2 C at 1.38 to 1.40 Å (C–C–C 119 to 122°)", "C6": "1 O at 1.23 Å, 1 N at 1.39 Å and 1 C at 1.50 Å", "C7": "2 H at 1.09 Å (108° apart), 1 N at 1.46 Å and 1 C at 1.53 Å (N–C–C 109°)", "C9": "2 C at 1.38 and 1.40 Å and 1 N at 1.44 Å", "H1, H2, H3, H4, H5, H6, H7 and H8": "1 C at 1.09 to 1.10 Å", "O": "1 C at 1.23 Å", "N": "3 C (1 at 1.39, 1 at 1.44 and 1 at 1.46 Å)"}, "lowest_mixture_of_other_formulas": [{"formula": "C", "share_of_atoms": 0.434}, {"formula": "NH3·H2O", "space_group": "Pbca", "share_of_atoms": 0.368, "formation_energy_eV_per_atom": -0.675}, {"formula": "CH4", "space_group": "I-43m", "share_of_atoms": 0.197, "formation_energy_eV_per_atom": -0.258, "structure_is_from": "the Materials Project"}], "energy_above_that_mixture_meV_per_atom": 192}, "measured": ["Measured at 150 K: a = 7.379 Å, b = 12.550 Å and c = 7.498 Å (Pereira et al., Organic & biomolecular chemistry, 2017; COD 7155407). The relaxed volume is 4.3% smaller. In the measured cell, the relaxed fractional coordinates put every atom but H within 0.07 Å of its measured place, and every H within 0.23 Å. A measured place of H is often rough, above all where it was found with X-rays, which hardly see H and put it too near the atom that it is bonded to."], "notes_on_the_results": {"notes": ["DFT reaches this structure both by itself and after a learned potential has taken the relaxation's first steps. No distortion of lower symmetry was looked for, except any that an order of spins or orbitals brings, so the crystal may be unstable against one.", "The strongest bonds, judged by their lengths, form separate C₁₈H₁₆O₂N₂ groups, and the shortest contact between those is H–H at 2.31 Å. Between atoms other than H it is C–C at 3.12 Å.", "No moments survive from a start with parallel spins.", "The band gap is indirect, from a point near k = (0.17, 0.5, 0.5) to a point near k = (0.2, 0, 0). The least direct gap lies at Γ. Here k is in the reciprocal axes of the conventional cell."]}, "run_times": {"relaxation_and_ground_state": ["The learned potential PET-MAD, first guess at the structure, which DFT may not use (76 atoms): 21 s on 4 vCPUs (Intel Xeon).", "r²SCAN+rVV10 single point, 2 runs (76 atoms, 18 k-points, spin-polarised): 17 to 32 s each on 16 vCPUs.", "r²SCAN+rVV10 relaxation, 5 runs (76 atoms): from 12 s (18 k-points, 2 steps) to 58 s (18 k-points, 15 steps) on 16 vCPUs, summing to 2.5 min.", "r²SCAN+rVV10 single point with band energies, 2 runs (76 atoms, 18 k-points): 44 s (bands at 27 k-points) and 60 s (bands at 55 k-points) on 16 vCPUs (Intel Xeon).", "Together these used 82 vCPU-minutes."]}}